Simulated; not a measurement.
{"formula": "NaBaSbSe3", "space_group": "P2_1/c", "property": "spin–orbit splittings at the band edges", "method": {"name": "r²SCAN with spin–orbit coupling", "program": "dft", "known_error": "In our tests on 11 semiconductors with no atom heavier than tellurium, r²SCAN's split-off energies were typically 5% under the measured ones (in Carrier and Wei, arXiv:cond-mat/0403409), while its gaps are usually too narrow, and its spin splittings have had only one test against measurement (Sakano et al., arXiv:1205.3005)."}, "notes": ["The bands, and so the gap, were made self-consistent with spin–orbit coupling, with no atom moved.", "The crystal has an inversion, which with time reversal keeps every level twofold, so no band's spins are split.", "Coordinates of k are in the reciprocal axes of the conventional cell.", "The remaining notes are on the crystal's structure and ground state.", "The gap in r²SCAN+rVV10 is typically 20 to 30% too narrow, by our tests."], "caution": "Some of these results are doubtful; see the notes after them.", "structure": {"cell": {"a": 6.279, "b": 14.773, "c": 8.06, "beta": 104.99}, "sites": [["Na", "4e", 0.2441, 0.2135, 0.072], ["Ba", "4e", 0.3275, 0.5806, 0.7241], ["Sb", "4e", 0.1259, 0.597, 0.1631], ["Se", "4e", 0.1981, 0.0448, 0.8587], ["Se", "4e", 0.2429, 0.7192, 0.3942], ["Se", "4e", 0.2964, 0.1193, 0.3925]], "relaxed_in": "r²SCAN+rVV10", "starting_structure": "a measured one from the Crystallography Open Database"}, "values": {"r²SCAN_gap_without_the_coupling_eV": 1.85, "r²SCAN_gap_with_the_coupling_eV": 1.81, "valence_top_at": "zone-boundary point k = (0.5, 0, 0)", "conduction_bottom_at": "near k = (0.5, 0, −0.08)", "valence_spin_splitting_meV": 0, "valence_spin_splitting_coefficient_α_eV_Å": 0, "conduction_spin_splitting_meV": 0, "conduction_spin_splitting_coefficient_α_eV_Å": 0}, "ground_state": {"method": "r²SCAN+rVV10", "program": "dft", "energy_above_hull_meV_per_atom": 0, "magnetic_order": "none"}, "notes_on_the_results": {"notes": ["Without the coupling, the conduction edge at the zone-boundary point k = (0.5, 0, 0) has three levels within 245 meV. With it, the second pair of levels there lies 117 meV higher than the first, and the third 276 meV higher. The closest fit to one threefold level has a split-off energy of 113 meV, with the reverse of the coupling's sign in p orbitals. That doesn't count as a value, since unrelated levels can fit an energy so far under their spread by chance.", "Without the coupling, the valence edge isn't a threefold level that lies clear of the other bands, so it gets no split-off energy."]}, "run_times": {"this_property": ["r²SCAN single point (24 atoms, 12 k-points): 22 s on 4 vCPUs (AMD EPYC).", "r²SCAN single point (24 atoms, 60 k-points): 18 s on 16 vCPUs (AMD EPYC).", "r²SCAN single point with band energies (24 atoms, 12 k-points, bands at 81 k-points): 38 s on 16 vCPUs (AMD EPYC).", "r²SCAN single point with band energies (24 atoms, 12 k-points, bands at 7 k-points): 32 s on 4 vCPUs (AMD EPYC).", "r²SCAN+SOC single point with band energies (24 atoms, 12 k-points, with a search for the band edges over many further k-points): 55 s on 16 vCPUs (AMD EPYC).", "Together these used 33 vCPU-minutes."]}}